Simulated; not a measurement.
{"formula": "CuAuCl4", "space_group": "C2/c", "property": "effective masses", "method": {"name": "r²SCAN+rVV10 without spin–orbit coupling or phonons, as the bare bands' conductivity masses, averaged over each edge's carriers at 300 K", "program": "The DFT code and BoltzTraP2 26.3.1"}, "notes": ["A carrier's mass is the harmonic mean over directions.", "The distance to the next band is the least at one k-point, among the states within 0.1 eV of the edge.", "Spin–orbit coupling on its heavy atoms can change the masses markedly.", "Coordinates of k are in the reciprocal axes of the conventional cell.", "The remaining notes are on the crystal's structure and ground state.", "r²SCAN binds monovalent Cu in halides too weakly against divalent Cu and the metal, by 0.3 to 0.5 eV for each Cu atom in our tests against measurement. So it makes the real CuCl, CuBr and CuI unstable, and halides with less Cu too stable.", "r²SCAN+rVV10 puts Cu's and Ag's filled d levels too high, so such a compound's gap is typically 1 to 2 eV too narrow, and can close."], "caution": "Some of these results are doubtful; see the notes after them.", "values": {"electron_mass_mₑ": 5.6, "electron_masses_by_direction_mₑ": {"at 16° from [101]": 4.0, "at 15° from [10−1]": 5.6, "along b": 9.4}, "electron_density_of_states_mass_mₑ": 6.3, "effective_density_of_conduction_states_at_300_K_per_cm3": 4e+20, "conduction_bottom_at": "near k = (0.83, 0, −0.44)", "distance_to_the_next_conduction_band_eV": 0.0, "hole_mass_mₑ": 4.4, "hole_masses_by_direction_mₑ": {"at 9° from the normal to the bc plane": 2.6, "along b": 6.2, "at 9° from c": 7.0}, "hole_density_of_states_mass_mₑ": 6.7, "effective_density_of_valence_states_at_300_K_per_cm3": 4.4e+20, "valence_top_at": "zone-boundary point k = (1, 0, 0)", "distance_to_the_next_valence_band_eV": 0.0}, "structure": {"cell": {"a": 9.544, "b": 6.706, "c": 9.416, "beta": 91.4}, "sites": [["Cu", "4e", 0, 0.0378, 0.25], ["Au", "4c", 0.25, 0.25, 0], ["Cl", "8f", 0.0156, 0.2518, 0.0653], ["Cl", "8f", 0.1832, 0.1764, 0.7651]], "relaxed_in": "r²SCAN+rVV10", "starting_structure": "a calculated one from the Alexandria database"}, "ground_state": {"method": "r²SCAN+rVV10", "program": "dft", "energy_above_hull_meV_per_atom": 37, "magnetic_order": "none"}, "notes_on_the_results": {"notes": ["The gap of these bands, 0.65 eV, is well under HSE06's with spin–orbit coupling, 1.52, but HSE06 can overstate the gaps of such compounds, so either may be the nearer.", "The remaining notes are on the crystal's structure and ground state.", "The crystal's relaxation moved far from the starting structure.", "Started from a learned potential's guess instead, DFT relaxes the crystal into another form, with space group C2/c and 22.97 Å³ per atom, which is 20 meV per atom lower.", "Another structure of this formula, one from Alexandria in space group C2/c too but with its atoms arranged differently, lies 20 meV per atom below the crystal."], "on_the_method": {"known_error": "We have no test on bands as narrow as its electrons' and holes', whose masses depend strongly on the functional, and whose real carriers often hop as small polarons."}}, "run_times": {"this_property": ["r²SCAN+rVV10 single point with band energies, 5 runs (12 atoms, 96 k-points): from 8 s (bands at 266 k-points) to 28 s (bands at 320 k-points) on 16 vCPUs, summing to 74 s.", "r²SCAN+rVV10 single point with band energies (12 atoms, 96 k-points, bands at 2 k-points): 19 s on 4 vCPUs (Intel Xeon).", "BoltzTraP2, band interpolation and Boltzmann transport (12 atoms, 8 bands, 579 irreducible k-points): 6 s on 4 vCPUs (Intel Xeon).", "Together these used 21 vCPU-minutes."]}}